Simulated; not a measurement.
{"material": "NbGe₂ on In₂AsP(001)", "family": "semiconductors under one contact", "design": {"semiconductor": "In2AsP", "face": "(001)", "contact": "NbGe2"}, "name": "NbGe₂ on In₂AsP(001)", "semiconductor": "In2AsP", "semiconductor_face": "(001)", "contact": "NbGe2", "contact_structure": "CrSi₂ type", "contact_space_group": "P6_222", "spin": "none, so any magnetic order is left out", "terminating_element": null, "segregated_element": null, "method": "Periodic cells of alternating semiconductor and contact, each with two interfaces and its own orientation of the contact, which takes the strain. The learned potential PET-MAD chose each cell's endings and arrangement. Our DFT code then relaxed all but the semiconductor's middle in r²SCAN (PAW, 480 eV). A barrier joins r²SCAN's Fermi level to the bulk's HSE06 band edges through the electrostatic potential in that middle, with spin–orbit coupling in the valence edge. It and the interface energy are means of the cell's two interfaces. The interface energy is against the bulk semiconductor and the strained contact, whose strain energy is the learned potential's, at the chemical potentials given, which are in the middle of any range that is left free, and against the pure element for any added atoms. That with no reservoir has each cell at the potentials that favour it least, of those that the two crystals allow with the difference between the two mixed elements held as given. A relaxation has settled once its forces are under 0.12 eV/Å and the next step promises under 0.03 eV, or once they are under 0.35 eV/Å and two steps have gained under 0.03 eV.", "check_against_measurements": {"summary": "The calculated electron barriers were compared with 84 published values, for cleanly laid metals and a few silicides on 16 semiconductors, and their difference between two semiconductors under one contact was 0.42 eV off (root mean square), or 0.38 eV without two partly finished cases. Diamond, SiC, GaN and ZnO were then set aside, as their barriers had been 0.6 to 1.2 eV off in separate checks of changing the contact, and on the other eleven it was 0.30 eV off, against 0.58 eV for predicting none, with barriers that were 0.16 eV too low on average, and nearly 0.4 eV on ZnS, ZnTe and CdTe. The difference between two contacts on one III–V crystal was worse than predicting none, and so was that between two nitrides or other such compounds on Si or Ge. On Ge, counting a later comparison, six of the seven contacts that were calculated under 0.35 eV measure 0.49 to 0.60. The ordered alloys, InAs, GaSb, AlSb, AlP, BP, BAs, BeTe, CdSe, the polar faces of CdS, compound contacts on any of these but Si and Ge, hole barriers, interface energies and the effect of changing the face are unchecked.", "properties": {"electron barrier": {"bar": "missed, with an error in a change of 0.42 eV, against a bar of 0.40 and 1.50 for predicting no change, once two partly finished cases are counted", "least_change_taken_as_resolved": "0.45 eV"}}, "failed": {"a barrier's change between two contacts on one III–V crystal": "an error in a change of 0.22 eV, against a bar of 0.40 and 0.17 for predicting no change", "a barrier's change between two nitrides or other such compounds on Si or Ge": "an error in a change of 0.36 eV, against a bar of 0.40 and 0.26 for predicting no change"}}, "notes": ["arsenic's chemical potential is against its layers as r²SCAN relaxed them, which lie much further apart than in grey arsenic", "every interface is clean and at 0 K; the search lets the outer 3 to 4 Å of each crystal mix, which for a reactive metal can take up most or all of the contact, as that may be only 11 Å thick", "the search is short and can miss the lowest arrangement, and the barriers have no image lowering or band bending", "the k-mesh is shifted to leave out the zone's centre, so states at a band's very edge aren't sampled; a negative barrier means that the Fermi level lies in the band, and its size is rough", "VASP supplied the band edges' small steps from the k-mesh to the true extrema, and the spin–orbit shift", "the two mixed elements' chemical potentials differ as the energies of formation of InAs and InP do, or as nearly as the contact allows", "In₂AsP is an ordered crystal, which stands for the alloy with equal parts"], "caution": "Some of these results are doubtful; see the notes after them.", "electron_barrier_eV": 0.03, "hole_barrier_eV": 0.72, "hse06_band_gap_eV": 0.75, "interface_energy_J_per_m2": 1.05, "interface_energy_with_no_reservoir_J_per_m2": 1.31, "values_are": "means over the cells", "cells_without_a_result": 0, "barrier_standard_error_eV": 0.08, "barrier_standard_error_is": "from the 0.14 eV by which such a contact's cells usually scatter", "chemical_potentials_against_the_elements_eV": {"In": -0.37, "As": -0.39, "P": -0.37, "Nb": -0.49, "Ge": -0.25}, "cells": [{"contact_face": "(0001)", "contact_strains_percent": [2.4, -1.5], "area_angstrom2": 108.3, "formula": "As30Ge80In60Nb41P32", "electron_barrier_eV": 0.0, "hole_barrier_eV": 0.75, "interface_energy_J_per_m2": 1.26, "rough_electron_barriers_at_the_semiconductors_upper_and_lower_faces_from_the_field_in_its_middle_eV": [0.21, -0.21], "k_mesh": [4, 2, 1], "largest_force_eV_per_angstrom": 0.094, "relaxation_settled": true, "thickest_mixed_layer_angstrom": 0.1, "contact_atoms": 121, "contact_atoms_over_3.6_angstrom_from_the_semiconductors": 90, "structure_from_the_learned_potential": {"lattice_angstrom": [[0.0, 8.496, 0.0], [-12.742, -4.248, 0.0], [5.816, 4.26, 49.137]], "species": ["Nb", "Nb", "Nb", "Ge", "Nb", "Ge", "Ge", "Ge", "Ge", "Ge", "Ge", "Nb", "Ge", "Ge", "Ge", "Nb", "Nb", "Nb", "Nb", "Ge", "Ge", "Ge", "Ge", "Ge", "Ge", "Ge", "Nb", "Ge", "Ge", "Ge", "P", "P", "P", "Nb", "P", "P", "P", "In", "In", "In", "In", "In", "In", "As", "As", "As", "As", "As", "As", "In", "In", "In", "In", "In", "In", "P", "P", "P", "P", "P", "P", "In", "In", "In", "In", "In", "In", "As", "As", "As", "As", "As", "As", "In", "In", "In", "In", "In", "In", "P", "P", "P", "P", "P", "P", "In", "In", "In", "In", "In", "In", "As", "As", "As", "As", "As", "As", "In", "In", "In", "In", "In", "In", "P", "P", "P", "P", "P", "P", "In", "In", "In", "In", "In", "In", "As", "As", "As", "As", "As", "As", "In", "In", "In", "In", "In", "In", "P", "P", "P", "P", "P", "P", "In", "In", "In", "In", "In", "In", "As", "As", "As", "As", "As", "As", "In", "In", "In", "In", "In", "In", "P", "P", "Ge", "Ge", "Ge", "Ge", "Ge", "Ge", "Nb", "Nb", "Nb", "Ge", "Ge", "Ge", "Ge", "Nb", "Nb", "Ge", "Ge", "Ge", "Ge", "Ge", "Ge", "Ge", "Ge", "Ge", "Ge", "Nb", "Nb", "Nb", "Nb", "Nb", "Nb", "Nb", "Nb", "Nb", "Nb", "Ge", "Ge", "Ge", "Ge", "Ge", "Ge", "Ge", "Ge", "Ge", "Ge", "Nb", "Nb", "Nb", "Nb", "Nb", "Ge", "Ge", "Ge", "Ge", "Ge", "Ge", "Ge", "Ge", "Ge", "Ge", "Ge", "Ge", "Ge", "Ge", "Ge", "Ge", "Ge", "Ge", "Ge", "Ge", "Nb", "Nb", "Nb", "Nb", "Nb", "Nb", "Nb", "Nb", "Nb", "Nb", "Ge", "Ge", "Ge", "Ge", "Ge", "Ge", "Ge", "Ge", "Ge", "Ge"], "cartesian_positions_angstrom": [[-8.971, -2.162, -17.931], [-1.345, 2.101, -17.937], [-11.56, 2.083, -17.936], [-8.966, 0.621, -17.933], [-3.874, 6.334, -17.92], [-8.999, 3.533, -17.92], [-3.89, 0.663, -17.92], [-1.354, 7.78, -17.929], [-3.914, 3.541, -17.913], [-1.324, 4.858, -17.93], [-11.488, -3.64, -17.894], [-6.463, 2.095, -17.868], [-11.552, -0.7, -17.896], [-6.488, -0.713, -17.819], [-6.427, 4.906, -17.806], [-1.314, 6.33, -15.769], [-9.035, 2.078, -15.743], [-11.534, -2.175, -15.734], [-3.913, 2.089, -15.705], [-1.22, 0.706, -15.697], [-3.881, -0.721, -15.674], [-9.056, -0.722, -15.605], [-11.482, 0.634, -15.617], [-3.809, 4.87, -15.574], [-9.074, 4.897, -15.574], [-6.37, 3.547, -15.508], [-6.364, 6.358, -15.533], [-1.402, 3.568, -15.551], [-6.422, 0.672, -15.489], [-11.494, 3.469, -15.445], [-8.118, -2.183, -13.692], [-0.168, 2.146, -13.635], [-4.42, 6.391, -13.598], [-2.46, -0.057, -13.561], [-7.965, 2.053, -13.556], [-0.413, 6.614, -13.51], [-3.851, 2.03, -13.277], [-8.539, -0.044, -12.173], [-0.085, 4.336, -12.168], [-8.342, 4.192, -12.149], [-4.169, 4.272, -11.998], [-12.628, -4.091, -11.969], [-4.743, 0.013, -11.883], [-10.673, 0.004, -10.625], [-2.225, -0.013, -10.606], [-10.488, 4.255, -10.539], [-6.316, 4.248, -10.478], [-2.074, 4.291, -10.457], [-6.671, -0.029, -10.282], [-10.616, -2.087, -8.976], [-10.616, 2.096, -8.98], [-6.366, -2.198, -8.876], [-6.37, 2.176, -8.891], [-2.117, 6.416, -8.953], [-2.132, 2.112, -8.988], [-8.495, -2.124, -7.501], [-8.495, 2.124, -7.501], [-4.247, 6.372, -7.501], [-4.247, 2.124, -7.501], [0.0, 6.372, -7.501], [0.0, 2.124, -7.501], [-8.495, 0.0, -6.048], [-8.495, 4.248, -6.048], [-4.247, 0.0, -6.048], [-4.247, 4.248, -6.048], [0.0, 0.0, -6.048], [0.0, 4.248, -6.048], [-10.618, 0.0, -4.501], [-10.618, 4.248, -4.501], [-6.371, 0.0, -4.501], [-6.371, 4.248, -4.501], [-2.124, 0.0, -4.501], [-2.124, 4.248, -4.501], [-10.618, -2.124, -2.952], [-10.618, 2.124, -2.952], [-6.371, -2.124, -2.952], [-6.371, 2.124, -2.952], [-2.124, 6.372, -2.952], [-2.124, 2.124, -2.952], [-8.495, -2.124, -1.5], [-8.495, 2.124, -1.5], [-4.247, 6.372, -1.5], [-4.247, 2.124, -1.5], [0.0, 6.372, -1.5], [0.0, 2.124, -1.5], [-8.495, 0.0, -0.047], [-8.495, 4.248, -0.047], [-4.247, 0.0, -0.047], [-4.247, 4.248, -0.047], [0.0, 0.0, -0.047], [0.0, 4.248, -0.047], [-10.618, 0.0, 1.5], [-10.618, 4.248, 1.5], [-6.371, 0.0, 1.5], [-6.371, 4.248, 1.5], [-2.124, 0.0, 1.5], [-2.124, 4.248, 1.5], [-10.618, -2.124, 3.048], [-10.618, 2.124, 3.048], [-6.371, -2.124, 3.048], [-6.371, 2.124, 3.048], [-2.124, 6.372, 3.048], [-2.124, 2.124, 3.048], [-8.495, -2.124, 4.501], [-8.495, 2.124, 4.501], [-4.247, 6.372, 4.501], [-4.247, 2.124, 4.501], [0.0, 6.372, 4.501], [0.0, 2.124, 4.501], [-8.495, 0.0, 5.954], [-8.495, 4.248, 5.954], [-4.247, 0.0, 5.954], [-4.247, 4.248, 5.954], [0.0, 0.0, 5.954], [0.0, 4.248, 5.954], [-10.618, 0.0, 7.501], [-10.618, 4.248, 7.501], [-6.371, 0.0, 7.501], [-6.371, 4.248, 7.501], [-2.124, 0.0, 7.501], [-2.124, 4.248, 7.501], [-10.634, -2.124, 9.025], [-10.632, 2.124, 9.021], [-6.361, -2.123, 9.054], [-6.345, 2.125, 9.056], [-2.152, 6.372, 9.059], [-2.128, 2.124, 9.065], [-8.51, 2.118, 10.448], [-8.517, -2.128, 10.46], [-12.74, 2.118, 10.474], [-12.724, -2.13, 10.506], [-4.259, 6.366, 10.56], [-4.236, 2.118, 10.561], [-8.543, 4.24, 11.882], [-8.54, -0.001, 11.885], [-12.72, 0.01, 11.937], [-12.727, 4.226, 11.939], [-4.242, 4.243, 12.043], [-4.246, -0.006, 12.044], [-6.48, 4.197, 13.497], [-6.476, 0.016, 13.502], [-10.604, 4.207, 13.538], [-10.601, 0.013, 13.543], [-2.042, 4.282, 13.554], [-2.048, -0.062, 13.558], [-7.091, 2.107, 15.029], [-6.57, -2.144, 15.037], [-2.106, 2.112, 15.078], [-10.671, -2.14, 15.077], [-1.376, 6.357, 15.109], [-10.16, 2.112, 15.171], [-4.401, 4.214, 16.222], [-4.408, -0.013, 16.255], [-8.338, -0.755, 17.556], [-8.34, 4.967, 17.57], [-0.563, 0.722, 17.59], [-0.562, 3.496, 17.603], [-10.897, 0.665, 17.64], [-10.87, 3.543, 17.64], [-8.3, 2.11, 17.677], [-3.121, 2.109, 17.745], [-5.759, 6.353, 17.747], [-5.979, 3.53, 17.751], [-6.009, 0.685, 17.753], [-2.854, -0.732, 17.774], [-2.894, 4.953, 17.775], [-0.587, 6.353, 17.804], [-10.831, -2.143, 17.832], [-8.338, 0.651, 19.912], [-8.289, 3.565, 19.908], [-3.21, 0.676, 19.964], [-0.612, 4.883, 19.967], [-5.689, -0.708, 19.961], [-5.747, 4.932, 19.964], [-0.572, 7.828, 19.97], [-3.149, 3.526, 19.971], [-10.834, -3.6, 19.975], [-10.792, -0.676, 19.974], [-8.271, -2.139, 19.987], [-10.819, 2.106, 19.998], [-5.708, 2.106, 20.013], [-0.633, 2.107, 20.025], [-3.189, 6.358, 20.042], [-9.544, 4.226, 22.231], [-7.001, -0.009, 22.212], [-1.91, -0.022, 22.232], [-12.094, -0.018, 22.247], [-4.455, 4.23, 22.218], [-9.535, 1.379, 22.212], [-7.005, 5.631, 22.215], [-1.875, 5.623, 22.221], [-12.077, -2.863, 22.222], [-4.449, 1.379, 22.234], [-9.553, -1.421, 22.212], [-7.027, 2.838, 22.196], [-1.903, 2.823, 22.236], [-12.103, 2.825, 22.224], [-4.458, -1.412, 22.24], [-10.819, -2.142, 24.466], [-8.274, 2.106, 24.459], [-3.178, 2.105, 24.467], [-0.628, 6.353, 24.472], [-5.73, 6.352, 24.459], [-10.849, 3.532, 24.477], [-8.299, -0.714, 24.464], [-3.199, -0.718, 24.483], [-0.652, 3.529, 24.484], [-5.756, 3.528, 24.461], [-8.246, 4.922, 24.476], [-5.703, 0.673, 24.474], [-0.598, 0.674, 24.478], [-10.784, 0.678, 24.48], [-3.148, 4.922, 24.476], [-10.859, -3.569, 26.733], [-8.298, 0.674, 26.722], [-3.201, 0.675, 26.742], [-0.648, 4.921, 26.735], [-5.748, 4.92, 26.717], [-8.24, 3.532, 26.727], [-5.687, -0.715, 26.732], [-0.596, 7.787, 26.738], [-10.793, -0.712, 26.738], [-3.134, 3.531, 26.736], [-10.826, 2.105, 26.752], [-8.274, -2.14, 26.741], [-3.17, 6.353, 26.753], [-0.624, 2.105, 26.755], [-5.718, 2.104, 26.739], [-9.556, 4.224, 28.955], [-7.0, -0.015, 28.964], [-1.887, -0.014, 28.987], [-12.103, -0.026, 28.989], [-4.456, 4.222, 28.957], [-9.549, 1.381, 28.984], [-7.0, 5.626, 28.977], [-1.89, 5.627, 29.002], [-12.112, -2.877, 29.018], [-4.462, 1.383, 29.001], [-9.54, -1.428, 28.986], [-6.983, 2.825, 28.981], [-1.878, 2.83, 29.007], [-12.105, 2.829, 29.01], [-4.438, -1.434, 28.996]]}, "structure_relaxed_in_r2scan": {"lattice_angstrom": [[0.0, 8.496, 0.0], [-12.742, -4.248, 0.0], [5.992, 4.448, 49.209]], "species": ["Nb", "Nb", "Nb", "Ge", "Nb", "Ge", "Ge", "Ge", "Ge", "Ge", "Ge", "Nb", "Ge", "Ge", "Ge", "Nb", "Nb", "Nb", "Nb", "Ge", "Ge", "Ge", "Ge", "Ge", "Ge", "Ge", "Nb", "Ge", "Ge", "Ge", "P", "P", "P", "Nb", "P", "P", "P", "In", "In", "In", "In", "In", "In", "As", "As", "As", "As", "As", "As", "In", "In", "In", "In", "In", "In", "P", "P", "P", "P", "P", "P", "In", "In", "In", "In", "In", "In", "As", "As", "As", "As", "As", "As", "In", "In", "In", "In", "In", "In", "P", "P", "P", "P", "P", "P", "In", "In", "In", "In", "In", "In", "As", "As", "As", "As", "As", "As", "In", "In", "In", "In", "In", "In", "P", "P", "P", "P", "P", "P", "In", "In", "In", "In", "In", "In", "As", "As", "As", "As", "As", "As", "In", "In", "In", "In", "In", "In", "P", "P", "P", "P", "P", "P", "In", "In", "In", "In", "In", "In", "As", "As", "As", "As", "As", "As", "In", "In", "In", "In", "In", "In", "P", "P", "Ge", "Ge", "Ge", "Ge", "Ge", "Ge", "Nb", "Nb", "Nb", "Ge", "Ge", "Ge", "Ge", "Nb", "Nb", "Ge", "Ge", "Ge", "Ge", "Ge", "Ge", "Ge", "Ge", "Ge", "Ge", "Nb", "Nb", "Nb", "Nb", "Nb", "Nb", "Nb", "Nb", "Nb", "Nb", "Ge", "Ge", "Ge", "Ge", "Ge", "Ge", "Ge", "Ge", "Ge", "Ge", "Nb", "Nb", "Nb", "Nb", "Nb", "Ge", "Ge", "Ge", "Ge", "Ge", "Ge", "Ge", "Ge", "Ge", "Ge", "Ge", "Ge", "Ge", "Ge", "Ge", "Ge", "Ge", "Ge", "Ge", "Ge", "Nb", "Nb", "Nb", "Nb", "Nb", "Nb", "Nb", "Nb", "Nb", "Nb", "Ge", "Ge", "Ge", "Ge", "Ge", "Ge", "Ge", "Ge", "Ge", "Ge"], "cartesian_positions_angstrom": [[-9.038, -2.323, -17.944], [-1.334, 1.917, -17.899], [-11.613, 1.927, -17.932], [-8.977, 0.487, -17.943], [-3.87, 6.136, -17.978], [-9.036, 3.377, -17.932], [-3.884, 0.488, -17.937], [-1.401, 7.614, -17.882], [-3.949, 3.359, -17.902], [-1.323, 4.684, -17.926], [-11.516, -3.817, -17.915], [-6.486, 1.93, -17.882], [-11.585, -0.865, -17.881], [-6.551, -0.878, -17.826], [-6.426, 4.718, -17.818], [-1.378, 6.126, -15.75], [-9.056, 1.922, -15.735], [-11.465, -2.361, -15.753], [-3.875, 1.872, -15.7], [-1.177, 0.547, -15.608], [-3.927, -0.942, -15.756], [-9.079, -0.856, -15.638], [-11.499, 0.473, -15.605], [-3.849, 4.698, -15.64], [-8.992, 4.732, -15.664], [-6.359, 3.326, -15.454], [-6.401, 6.168, -15.529], [-1.414, 3.375, -15.437], [-6.386, 0.526, -15.531], [-11.48, 3.314, -15.436], [-8.288, -2.247, -13.709], [0.144, 2.52, -13.61], [-4.493, 6.308, -13.567], [-2.568, -0.425, -13.624], [-8.025, 2.009, -13.532], [-0.343, 6.743, -13.526], [-3.595, 1.886, -13.267], [-8.546, -0.11, -12.172], [0.035, 4.598, -12.119], [-8.437, 4.151, -12.133], [-4.135, 4.149, -12.054], [-12.739, -3.802, -12.076], [-4.736, -0.015, -11.86], [-10.622, 0.049, -10.555], [-2.234, -0.056, -10.609], [-10.602, 4.28, -10.583], [-6.324, 4.207, -10.547], [-2.037, 4.282, -10.501], [-6.679, -0.056, -10.286], [-10.615, -2.097, -8.983], [-10.617, 2.157, -8.974], [-6.361, -2.247, -8.905], [-6.375, 2.164, -8.912], [-2.113, 6.387, -8.963], [-2.128, 2.1, -9.016], [-8.495, -2.124, -7.501], [-8.495, 2.124, -7.501], [-4.247, 6.372, -7.501], [-4.247, 2.124, -7.501], [0.0, 6.372, -7.501], [0.0, 2.124, -7.501], [-8.495, 0.0, -6.048], [-8.495, 4.248, -6.048], [-4.247, 0.0, -6.048], [-4.247, 4.248, -6.048], [0.0, 0.0, -6.048], [0.0, 4.248, -6.048], [-10.618, 0.0, -4.501], [-10.618, 4.248, -4.501], [-6.371, 0.0, -4.501], [-6.371, 4.248, -4.501], [-2.124, 0.0, -4.501], [-2.124, 4.248, -4.501], [-10.618, -2.124, -2.952], [-10.618, 2.124, -2.952], [-6.371, -2.124, -2.952], [-6.371, 2.124, -2.952], [-2.124, 6.372, -2.952], [-2.124, 2.124, -2.952], [-8.495, -2.124, -1.5], [-8.495, 2.124, -1.5], [-4.247, 6.372, -1.5], [-4.247, 2.124, -1.5], [0.0, 6.372, -1.5], [0.0, 2.124, -1.5], [-8.495, 0.0, -0.047], [-8.495, 4.248, -0.047], [-4.247, 0.0, -0.047], [-4.247, 4.248, -0.047], [0.0, 0.0, -0.047], [0.0, 4.248, -0.047], [-10.618, 0.0, 1.5], [-10.618, 4.248, 1.5], [-6.371, 0.0, 1.5], [-6.371, 4.248, 1.5], [-2.124, 0.0, 1.5], [-2.124, 4.248, 1.5], [-10.618, -2.124, 3.048], [-10.618, 2.124, 3.048], [-6.371, -2.124, 3.048], [-6.371, 2.124, 3.048], [-2.124, 6.372, 3.048], [-2.124, 2.124, 3.048], [-8.495, -2.124, 4.501], [-8.495, 2.124, 4.501], [-4.247, 6.372, 4.501], [-4.247, 2.124, 4.501], [0.0, 6.372, 4.501], [0.0, 2.124, 4.501], [-8.495, 0.0, 5.954], [-8.495, 4.248, 5.954], [-4.247, 0.0, 5.954], [-4.247, 4.248, 5.954], [0.0, 0.0, 5.954], [0.0, 4.248, 5.954], [-10.618, 0.0, 7.501], [-10.618, 4.248, 7.501], [-6.371, 0.0, 7.501], [-6.371, 4.248, 7.501], [-2.124, 0.0, 7.501], [-2.124, 4.248, 7.501], [-10.636, -2.124, 9.035], [-10.643, 2.124, 9.046], [-6.383, -2.124, 9.07], [-6.371, 2.124, 9.07], [-2.156, 6.372, 9.073], [-2.151, 2.124, 9.066], [-8.521, 2.122, 10.488], [-8.533, -2.122, 10.492], [-12.755, 2.127, 10.499], [-12.745, -2.126, 10.48], [-4.276, 6.372, 10.564], [-4.255, 2.12, 10.56], [-8.547, 4.248, 11.94], [-8.537, -0.001, 11.949], [-12.744, -0.013, 11.937], [-12.75, 4.262, 11.948], [-4.268, 4.244, 12.045], [-4.269, -0.0, 12.054], [-6.472, 4.197, 13.531], [-6.465, 0.034, 13.55], [-10.654, 4.218, 13.546], [-10.653, 0.042, 13.542], [-2.072, 4.285, 13.542], [-2.079, -0.034, 13.558], [-7.2, 2.124, 15.083], [-6.433, -2.145, 15.101], [-2.112, 2.135, 15.117], [-10.652, -2.114, 15.083], [-1.395, 6.367, 15.091], [-10.838, 2.129, 15.249], [-4.279, 4.222, 16.239], [-4.285, -0.004, 16.278], [-8.159, -0.779, 17.598], [-8.187, 5.053, 17.571], [-0.424, 0.769, 17.608], [-0.403, 3.428, 17.594], [-10.66, 0.739, 17.696], [-10.606, 3.499, 17.698], [-8.16, 2.103, 17.787], [-2.981, 2.105, 17.849], [-5.601, 6.375, 17.837], [-5.852, 3.522, 17.771], [-5.877, 0.722, 17.774], [-2.687, -0.732, 17.765], [-2.715, 4.956, 17.764], [-0.392, 6.374, 17.775], [-10.669, -2.131, 17.864], [-8.197, 0.643, 19.974], [-8.126, 3.572, 19.965], [-3.048, 0.662, 20.01], [-0.456, 4.903, 19.962], [-5.532, -0.681, 20.004], [-5.587, 4.928, 19.997], [-0.382, 7.836, 19.973], [-2.993, 3.552, 20.002], [-10.696, -3.594, 20.014], [-10.626, -0.671, 20.012], [-8.115, -2.132, 20.061], [-10.658, 2.117, 20.093], [-5.524, 2.13, 20.082], [-0.469, 2.115, 20.075], [-3.061, 6.346, 20.07], [-9.381, 4.237, 22.289], [-6.848, -0.01, 22.271], [-1.737, -0.015, 22.271], [-11.949, -0.008, 22.286], [-4.293, 4.236, 22.259], [-9.364, 1.383, 22.276], [-6.832, 5.634, 22.272], [-1.705, 5.632, 22.246], [-11.918, -2.864, 22.275], [-4.276, 1.378, 22.286], [-9.408, -1.407, 22.271], [-6.88, 2.844, 22.247], [-1.755, 2.843, 22.275], [-11.966, 2.843, 22.276], [-4.304, -1.402, 22.284], [-10.662, -2.133, 24.531], [-8.107, 2.115, 24.532], [-3.022, 2.118, 24.528], [-0.474, 6.361, 24.534], [-5.568, 6.359, 24.526], [-10.694, 3.545, 24.531], [-8.151, -0.707, 24.52], [-3.04, -0.705, 24.526], [-0.506, 3.541, 24.529], [-5.599, 3.54, 24.513], [-8.079, 4.931, 24.524], [-5.55, 0.684, 24.523], [-0.439, 0.685, 24.526], [-10.634, 0.683, 24.526], [-2.986, 4.936, 24.518], [-10.705, -3.563, 26.803], [-8.157, 0.672, 26.79], [-3.06, 0.682, 26.803], [-0.505, 4.924, 26.801], [-5.61, 4.922, 26.791], [-8.082, 3.545, 26.799], [-5.531, -0.702, 26.799], [-0.436, 7.799, 26.798], [-10.64, -0.7, 26.807], [-2.979, 3.551, 26.797], [-10.668, 2.112, 26.803], [-8.12, -2.138, 26.791], [-3.025, 6.362, 26.803], [-0.472, 2.116, 26.801], [-5.574, 2.112, 26.79], [-9.392, 4.241, 29.032], [-6.85, -0.006, 29.036], [-1.73, -0.0, 29.046], [-11.951, -0.024, 29.064], [-4.298, 4.238, 29.034], [-9.38, 1.394, 29.055], [-6.859, 5.629, 29.045], [-1.74, 5.644, 29.055], [-11.977, -2.873, 29.071], [-4.316, 1.392, 29.05], [-9.366, -1.394, 29.04], [-6.826, 2.837, 29.054], [-1.73, 2.847, 29.058], [-11.939, 2.847, 29.066], [-4.288, -1.416, 29.056]]}}, {"contact_face": "(10-10)", "contact_strains_percent": [6.5, 0.4], "area_angstrom2": 108.3, "formula": "As31Ge47In54Nb27P30", "electron_barrier_eV": 0.13, "hole_barrier_eV": 0.62, "interface_energy_J_per_m2": 0.95, "rough_electron_barriers_at_the_semiconductors_upper_and_lower_faces_from_the_field_in_its_middle_eV": [0.23, 0.02], "k_mesh": [4, 2, 1], "largest_force_eV_per_angstrom": 0.075, "relaxation_settled": true, "thickest_mixed_layer_angstrom": 0.2, "contact_atoms": 74, "contact_atoms_over_3.6_angstrom_from_the_semiconductors": 38, "structure_from_the_learned_potential": {"lattice_angstrom": [[0.0, 8.496, 0.0], [-12.742, 0.0, 0.0], [4.262, -3.568, 39.999]], "species": ["Nb", "Nb", "Nb", "Ge", "Ge", "Ge", "Ge", "Ge", "Ge", "Ge", "Ge", "Ge", "Nb", "Nb", "Nb", "Nb", "Nb", "Nb", "As", "Ge", "Ge", "P", "P", "P", "P", "P", "P", "In", "In", "In", "In", "In", "In", "As", "As", "As", "As", "As", "As", "In", "In", "In", "In", "In", "In", "P", "P", "P", "P", "P", "P", "In", "In", "In", "In", "In", "In", "As", "As", "As", "As", "As", "As", "In", "In", "In", "In", "In", "In", "P", "P", "P", "P", "P", "P", "In", "In", "In", "In", "In", "In", "As", "As", "As", "As", "As", "As", "In", "In", "In", "In", "In", "In", "P", "P", "P", "P", "P", "P", "In", "In", "In", "In", "In", "In", "As", "As", "As", "As", "As", "As", "In", "In", "In", "In", "In", "In", "P", "P", "P", "P", "P", "P", "In", "In", "In", "In", "In", "In", "As", "As", "As", "As", "As", "As", "Nb", "Nb", "Nb", "Ge", "Ge", "Ge", "Ge", "Ge", "Ge", "Ge", "Ge", "Ge", "Nb", "Nb", "Nb", "Nb", "Nb", "Nb", "Ge", "Ge", "Ge", "Ge", "Ge", "Ge", "Ge", "Ge", "Ge", "Nb", "Nb", "Nb", "Ge", "Ge", "Ge", "Ge", "Ge", "Ge", "Ge", "Ge", "Ge", "Nb", "Nb", "Nb", "Nb", "Nb", "Nb", "Ge", "Ge", "Ge", "Ge", "Ge", "Ge", "Ge", "Ge", "Ge"], "cartesian_positions_angstrom": [[-10.65, 4.252, -17.277], [-6.389, 7.149, -17.255], [-2.131, 1.364, -17.261], [-3.887, 5.907, -16.697], [-4.628, 2.596, -16.687], [-8.045, 3.112, -16.498], [-0.472, 5.398, -16.51], [-12.382, 0.195, -16.416], [-8.875, 8.312, -16.409], [-4.255, -0.0, -15.975], [-0.16, 2.82, -15.918], [-8.349, 5.695, -15.888], [-5.814, 4.624, -15.256], [-2.701, 3.884, -15.264], [-10.351, 1.811, -15.158], [-10.91, 6.692, -15.16], [-6.582, 1.304, -15.167], [-1.93, 7.202, -15.176], [-10.633, 4.253, -14.692], [-6.501, 7.161, -14.385], [-1.998, 1.347, -14.392], [-4.76, 2.702, -13.922], [-3.748, 5.804, -13.917], [-12.427, 1.994, -13.485], [-8.835, 6.516, -13.482], [-0.117, 6.523, -13.462], [-8.398, 1.99, -13.459], [-4.239, 8.501, -12.576], [-8.483, 4.238, -12.15], [-12.76, 4.274, -12.152], [-4.242, 4.25, -11.893], [-8.493, 0.052, -11.856], [0.015, 8.459, -11.857], [-6.202, 8.494, -10.592], [-2.276, 0.012, -10.591], [-10.62, 4.251, -10.566], [-6.424, 4.311, -10.474], [-2.066, 4.194, -10.467], [-10.611, 8.498, -10.346], [-10.617, 6.314, -8.93], [-10.621, 2.188, -8.93], [-6.363, 6.444, -8.945], [-6.364, 2.11, -8.983], [-2.131, 6.399, -8.984], [-2.132, 2.06, -8.943], [-8.495, 6.372, -7.501], [-8.495, 2.124, -7.501], [-4.247, 6.372, -7.501], [-4.247, 2.124, -7.501], [0.0, 6.372, -7.501], [0.0, 2.124, -7.501], [-8.495, 8.496, -6.048], [-8.495, 4.248, -6.048], [-4.247, 8.496, -6.048], [-4.247, 4.248, -6.048], [0.0, 0.0, -6.048], [0.0, 4.248, -6.048], [-10.618, 8.496, -4.501], [-10.618, 4.248, -4.501], [-6.371, 8.496, -4.501], [-6.371, 4.248, -4.501], [-2.124, 8.496, -4.501], [-2.124, 4.248, -4.501], [-10.618, 6.372, -2.952], [-10.618, 2.124, -2.952], [-6.371, 6.372, -2.952], [-6.371, 2.124, -2.952], [-2.124, 6.372, -2.952], [-2.124, 2.124, -2.952], [-8.495, 6.372, -1.5], [-8.495, 2.124, -1.5], [-4.247, 6.372, -1.5], [-4.247, 2.124, -1.5], [0.0, 6.372, -1.5], [0.0, 2.124, -1.5], [-8.495, 8.496, -0.047], [-8.495, 4.248, -0.047], [-4.247, 8.496, -0.047], [-4.247, 4.248, -0.047], [0.0, 0.0, -0.047], [0.0, 4.248, -0.047], [-10.618, 8.496, 1.5], [-10.618, 4.248, 1.5], [-6.371, 8.496, 1.5], [-6.371, 4.248, 1.5], [-2.124, 8.496, 1.5], [-2.124, 4.248, 1.5], [-10.618, 6.372, 3.048], [-10.618, 2.124, 3.048], [-6.371, 6.372, 3.048], [-6.371, 2.124, 3.048], [-2.124, 6.372, 3.048], [-2.124, 2.124, 3.048], [-8.495, 6.372, 4.501], [-8.495, 2.124, 4.501], [-4.247, 6.372, 4.501], [-4.247, 2.124, 4.501], [0.0, 6.372, 4.501], [0.0, 2.124, 4.501], [-8.495, 8.496, 5.954], [-8.495, 4.248, 5.954], [-4.247, 8.496, 5.954], [-4.247, 4.248, 5.954], [0.0, 0.0, 5.954], [0.0, 4.248, 5.954], [-10.618, 8.496, 7.501], [-10.618, 4.248, 7.501], [-6.371, 8.496, 7.501], [-6.371, 4.248, 7.501], [-2.124, 8.496, 7.501], [-2.124, 4.248, 7.501], [-10.622, 6.372, 9.108], [-10.618, 2.124, 9.003], [-6.35, 6.359, 9.095], [-6.367, 2.128, 9.0], [-2.156, 6.384, 9.096], [-2.128, 2.121, 9.001], [-0.001, 2.247, 10.396], [-8.492, 1.984, 10.394], [-4.248, 2.12, 10.423], [-8.474, 6.344, 10.604], [-0.029, 6.384, 10.603], [-4.254, 6.369, 10.636], [-8.422, 4.074, 11.856], [-0.075, 0.157, 11.856], [-4.622, 0.111, 12.011], [-3.902, 4.126, 12.021], [-0.351, 4.203, 12.093], [-8.15, 0.027, 12.093], [-10.583, 3.938, 13.475], [-10.65, 0.229, 13.472], [-6.46, 3.076, 13.515], [-2.036, 1.151, 13.502], [-2.222, 6.235, 13.712], [-6.272, 6.476, 13.723], [-6.349, 0.578, 14.374], [-2.155, 3.644, 14.369], [-10.611, 6.333, 14.498], [-3.823, 8.031, 14.871], [-4.666, 4.684, 14.903], [-8.133, 5.227, 14.913], [-12.423, 2.404, 14.872], [-8.818, 1.803, 14.876], [-0.348, 7.467, 14.907], [-4.252, 2.104, 15.612], [-8.491, 7.748, 15.684], [-0.002, 4.94, 15.679], [-11.008, 0.47, 16.26], [-10.233, 3.725, 16.282], [-6.727, 3.282, 16.315], [-1.782, 0.938, 16.296], [-2.49, 6.131, 16.396], [-6.019, 6.584, 16.409], [-2.151, 3.526, 17.118], [-6.344, 0.688, 17.124], [-10.615, 6.343, 17.179], [-0.353, 7.564, 17.74], [-8.81, 1.871, 17.74], [-4.573, 4.715, 17.796], [-3.924, 8.001, 17.782], [-12.412, 2.328, 17.719], [-8.136, 5.136, 17.78], [-4.253, 2.112, 18.507], [0.004, 4.942, 18.499], [-8.502, 7.756, 18.509], [-1.748, 0.947, 19.136], [-10.232, 3.734, 19.142], [-5.993, 6.58, 19.206], [-2.501, 6.136, 19.189], [-10.996, 0.441, 19.117], [-6.744, 3.275, 19.181], [-6.369, 0.685, 19.884], [-2.13, 3.528, 19.899], [-10.608, 6.336, 19.9], [-4.583, 4.712, 20.645], [-0.335, 7.534, 20.551], [-8.833, 1.838, 20.607], [-3.916, 8.039, 20.636], [-12.403, 2.345, 20.537], [-8.152, 5.152, 20.627], [-4.261, 2.136, 21.345], [-12.738, 4.934, 21.343], [-8.475, 7.73, 21.342], [-2.471, 6.155, 22.026], [-10.939, 0.441, 21.955], [-6.69, 3.315, 22.071], [-6.033, 6.55, 22.08], [-1.794, 0.932, 21.97], [-10.255, 3.716, 22.012]]}, "structure_relaxed_in_r2scan": {"lattice_angstrom": [[0.0, 8.496, 0.0], [-12.742, 0.0, 0.0], [4.26, -3.562, 40.024]], "species": ["Nb", "Nb", "Nb", "Ge", "Ge", "Ge", "Ge", "Ge", "Ge", "Ge", "Ge", "Ge", "Nb", "Nb", "Nb", "Nb", "Nb", "Nb", "As", "Ge", "Ge", "P", "P", "P", "P", "P", "P", "In", "In", "In", "In", "In", "In", "As", "As", "As", "As", "As", "As", "In", "In", "In", "In", "In", "In", "P", "P", "P", "P", "P", "P", "In", "In", "In", "In", "In", "In", "As", "As", "As", "As", "As", "As", "In", "In", "In", "In", "In", "In", "P", "P", "P", "P", "P", "P", "In", "In", "In", "In", "In", "In", "As", "As", "As", "As", "As", "As", "In", "In", "In", "In", "In", "In", "P", "P", "P", "P", "P", "P", "In", "In", "In", "In", "In", "In", "As", "As", "As", "As", "As", "As", "In", "In", "In", "In", "In", "In", "P", "P", "P", "P", "P", "P", "In", "In", "In", "In", "In", "In", "As", "As", "As", "As", "As", "As", "Nb", "Nb", "Nb", "Ge", "Ge", "Ge", "Ge", "Ge", "Ge", "Ge", "Ge", "Ge", "Nb", "Nb", "Nb", "Nb", "Nb", "Nb", "Ge", "Ge", "Ge", "Ge", "Ge", "Ge", "Ge", "Ge", "Ge", "Nb", "Nb", "Nb", "Ge", "Ge", "Ge", "Ge", "Ge", "Ge", "Ge", "Ge", "Ge", "Nb", "Nb", "Nb", "Nb", "Nb", "Nb", "Ge", "Ge", "Ge", "Ge", "Ge", "Ge", "Ge", "Ge", "Ge"], "cartesian_positions_angstrom": [[-10.647, 4.235, -17.245], [-6.4, 7.148, -17.274], [-2.115, 1.341, -17.28], [-3.919, 5.948, -16.657], [-4.599, 2.544, -16.652], [-8.048, 3.086, -16.498], [-0.464, 5.4, -16.514], [-12.364, 0.203, -16.402], [-8.887, 8.283, -16.396], [-4.256, -0.006, -15.977], [-0.134, 2.827, -16.018], [-8.379, 5.662, -16.012], [-5.826, 4.572, -15.244], [-2.688, 3.917, -15.256], [-10.307, 1.824, -15.193], [-10.937, 6.664, -15.192], [-6.572, 1.247, -15.191], [-1.933, 7.238, -15.197], [-10.607, 4.25, -14.632], [-6.554, 7.092, -14.455], [-1.969, 1.388, -14.473], [-4.79, 2.731, -13.889], [-3.708, 5.754, -13.901], [-12.428, 2.086, -13.529], [-8.823, 6.454, -13.502], [-0.119, 6.567, -13.464], [-8.384, 1.936, -13.459], [-4.251, 8.51, -12.757], [-8.462, 4.181, -12.142], [-12.778, 4.338, -12.131], [-4.252, 4.249, -11.854], [-8.478, 0.003, -11.845], [-0.01, 8.51, -11.861], [-6.159, 8.473, -10.624], [-2.329, 0.034, -10.632], [-10.618, 4.251, -10.579], [-6.437, 4.291, -10.447], [-2.065, 4.213, -10.446], [-10.621, 8.502, -10.363], [-10.618, 6.314, -8.936], [-10.62, 2.19, -8.935], [-6.36, 6.439, -8.948], [-6.36, 2.079, -8.99], [-2.134, 6.427, -8.991], [-2.134, 2.062, -8.949], [-8.495, 6.372, -7.501], [-8.495, 2.124, -7.501], [-4.247, 6.372, -7.501], [-4.247, 2.124, -7.501], [0.0, 6.372, -7.501], [0.0, 2.124, -7.501], [-8.495, 8.496, -6.048], [-8.495, 4.248, -6.048], [-4.247, 8.496, -6.048], [-4.247, 4.248, -6.048], [0.0, 0.0, -6.048], [0.0, 4.248, -6.048], [-10.618, 8.496, -4.501], [-10.618, 4.248, -4.501], [-6.371, 8.496, -4.501], [-6.371, 4.248, -4.501], [-2.124, 8.496, -4.501], [-2.124, 4.248, -4.501], [-10.618, 6.372, -2.952], [-10.618, 2.124, -2.952], [-6.371, 6.372, -2.952], [-6.371, 2.124, -2.952], [-2.124, 6.372, -2.952], [-2.124, 2.124, -2.952], [-8.495, 6.372, -1.5], [-8.495, 2.124, -1.5], [-4.247, 6.372, -1.5], [-4.247, 2.124, -1.5], [0.0, 6.372, -1.5], [0.0, 2.124, -1.5], [-8.495, 8.496, -0.047], [-8.495, 4.248, -0.047], [-4.247, 8.496, -0.047], [-4.247, 4.248, -0.047], [0.0, 0.0, -0.047], [0.0, 4.248, -0.047], [-10.618, 8.496, 1.5], [-10.618, 4.248, 1.5], [-6.371, 8.496, 1.5], [-6.371, 4.248, 1.5], [-2.124, 8.496, 1.5], [-2.124, 4.248, 1.5], [-10.618, 6.372, 3.048], [-10.618, 2.124, 3.048], [-6.371, 6.372, 3.048], [-6.371, 2.124, 3.048], [-2.124, 6.372, 3.048], [-2.124, 2.124, 3.048], [-8.495, 6.372, 4.501], [-8.495, 2.124, 4.501], [-4.247, 6.372, 4.501], [-4.247, 2.124, 4.501], [0.0, 6.372, 4.501], [0.0, 2.124, 4.501], [-8.495, 8.496, 5.954], [-8.495, 4.248, 5.954], [-4.247, 8.496, 5.954], [-4.247, 4.248, 5.954], [0.0, 0.0, 5.954], [0.0, 4.248, 5.954], [-10.618, 8.496, 7.501], [-10.618, 4.248, 7.501], [-6.371, 8.496, 7.501], [-6.371, 4.248, 7.501], [-2.124, 8.496, 7.501], [-2.124, 4.248, 7.501], [-10.618, 6.371, 9.123], [-10.616, 2.124, 9.002], [-6.34, 6.361, 9.1], [-6.372, 2.129, 9.008], [-2.152, 6.381, 9.101], [-2.123, 2.118, 9.01], [0.012, 2.23, 10.402], [-8.502, 2.003, 10.403], [-4.249, 2.119, 10.43], [-8.456, 6.37, 10.608], [-0.036, 6.356, 10.61], [-4.246, 6.367, 10.647], [-8.394, 4.095, 11.852], [-0.094, 0.136, 11.851], [-4.594, 0.12, 12.028], [-3.902, 4.116, 12.026], [-0.357, 4.166, 12.112], [-8.133, 0.061, 12.109], [-10.58, 3.97, 13.458], [-10.643, 0.218, 13.45], [-6.427, 3.091, 13.488], [-2.079, 1.127, 13.467], [-2.194, 6.179, 13.687], [-6.307, 6.535, 13.684], [-6.361, 0.596, 14.396], [-2.138, 3.622, 14.39], [-10.615, 6.344, 14.5], [-3.815, 8.018, 14.908], [-4.68, 4.686, 14.911], [-8.125, 5.218, 14.915], [-12.384, 2.393, 14.911], [-8.862, 1.816, 14.904], [-0.364, 7.491, 14.907], [-4.252, 2.105, 15.666], [-8.485, 7.759, 15.74], [-0.005, 4.942, 15.725], [-10.997, 0.439, 16.25], [-10.237, 3.764, 16.261], [-6.722, 3.302, 16.288], [-1.783, 0.915, 16.27], [-2.494, 6.131, 16.387], [-6.001, 6.571, 16.388], [-2.15, 3.516, 17.114], [-6.355, 0.696, 17.118], [-10.609, 6.346, 17.185], [-0.326, 7.566, 17.764], [-8.803, 1.897, 17.767], [-4.564, 4.726, 17.823], [-3.94, 7.979, 17.816], [-12.423, 2.303, 17.738], [-8.164, 5.126, 17.805], [-4.251, 2.107, 18.523], [0.004, 4.937, 18.533], [-8.492, 7.754, 18.54], [-1.751, 0.934, 19.156], [-10.259, 3.747, 19.158], [-6.014, 6.584, 19.214], [-2.478, 6.124, 19.193], [-10.977, 0.44, 19.146], [-6.738, 3.274, 19.199], [-6.374, 0.687, 19.91], [-2.118, 3.517, 19.908], [-10.62, 6.344, 19.921], [-4.576, 4.706, 20.645], [-0.332, 7.531, 20.566], [-8.827, 1.867, 20.628], [-3.934, 8.007, 20.661], [-12.395, 2.329, 20.544], [-8.154, 5.148, 20.641], [-4.229, 2.132, 21.319], [-12.746, 4.931, 21.349], [-8.504, 7.735, 21.317], [-2.475, 6.149, 22.047], [-10.955, 0.453, 22.014], [-6.712, 3.314, 22.1], [-6.022, 6.544, 22.1], [-1.784, 0.913, 22.02], [-10.257, 3.714, 22.038]]}}, {"contact_face": "(10-10)", "contact_strains_percent": [6.5, 0.4], "area_angstrom2": 108.3, "formula": "As29Ge56In54Nb33P31", "electron_barrier_eV": -0.02, "hole_barrier_eV": 0.78, "interface_energy_J_per_m2": 0.96, "k_mesh": [4, 2, 1], "largest_force_eV_per_angstrom": 0.059, "relaxation_settled": true, "thickest_mixed_layer_angstrom": 0.0, "contact_atoms": 89, "contact_atoms_over_3.6_angstrom_from_the_semiconductors": 55, "structure_from_the_learned_potential": {"lattice_angstrom": [[0.0, 8.496, 0.0], [-12.742, 0.0, 0.0], [-1.98, -2.704, 42.548]], "species": ["Nb", "Nb", "Nb", "Ge", "Ge", "Ge", "Ge", "Ge", "Ge", "Ge", "Ge", "Nb", "Nb", "Nb", "Nb", "Nb", "Nb", "Ge", "Ge", "Ge", "P", "P", "P", "P", "P", "P", "In", "In", "In", "In", "In", "In", "As", "As", "As", "As", "As", "As", "In", "In", "In", "In", "In", "In", "P", "P", "P", "P", "P", "P", "In", "In", "In", "In", "In", "In", "As", "As", "As", "As", "As", "As", "In", "In", "In", "In", "In", "In", "P", "P", "P", "P", "P", "P", "In", "In", "In", "In", "In", "In", "As", "As", "As", "As", "As", "As", "In", "In", "In", "In", "In", "In", "P", "P", "P", "P", "P", "P", "In", "In", "In", "In", "In", "In", "As", "As", "As", "As", "As", "As", "In", "In", "In", "In", "In", "In", "P", "P", "P", "P", "P", "P", "In", "In", "In", "In", "In", "In", "As", "As", "P", "As", "As", "As", "Nb", "Nb", "Nb", "Nb", "Nb", "Nb", "Ge", "Ge", "Ge", "Ge", "Ge", "Ge", "Ge", "Ge", "Ge", "Nb", "Nb", "Nb", "Ge", "Ge", "Ge", "Ge", "Ge", "Ge", "Ge", "Ge", "Ge", "Nb", "Nb", "Nb", "Nb", "Nb", "Nb", "Ge", "Ge", "Ge", "Ge", "Ge", "Ge", "Ge", "Ge", "Ge", "Nb", "Nb", "Nb", "Ge", "Ge", "Ge", "Ge", "Ge", "Ge", "Ge", "Ge", "Ge", "Nb", "Nb", "Nb", "Nb", "Nb", "Nb", "Ge", "Ge", "Ge", "Ge", "Ge", "Ge", "Ge", "Ge", "Ge"], "cartesian_positions_angstrom": [[-0.679, 3.684, -17.409], [-9.078, 0.909, -17.375], [-4.814, 6.535, -17.39], [-0.983, 1.043, -16.783], [-0.238, 6.273, -16.678], [-9.512, 6.888, -16.528], [-8.759, 3.486, -16.51], [-5.091, 4.033, -16.419], [-4.537, 0.554, -16.418], [-2.574, 4.994, -15.799], [-7.201, 8.108, -15.72], [-7.466, 5.435, -15.287], [-11.86, 8.325, -15.286], [-2.969, 2.372, -15.281], [-6.489, 2.146, -15.206], [-2.161, 7.597, -15.22], [-10.905, 5.1, -15.14], [-10.163, 1.995, -15.021], [-12.662, 2.914, -14.937], [-5.239, 6.527, -14.743], [-1.102, 1.087, -13.91], [-0.094, 6.549, -13.842], [-9.104, 6.061, -13.544], [-8.348, 1.976, -13.472], [-4.657, 2.312, -13.443], [-3.602, 6.802, -13.206], [-12.496, 4.32, -12.361], [-8.7, 8.281, -12.158], [-4.069, 4.434, -12.1], [-8.367, 4.11, -12.026], [-4.41, 0.307, -11.865], [-0.142, 8.294, -11.87], [-1.889, 4.255, -10.652], [-10.556, 4.221, -10.538], [-6.231, 4.305, -10.524], [-6.593, 8.463, -10.5], [-10.701, 0.001, -10.468], [-2.249, 0.032, -10.353], [-10.623, 6.342, -8.949], [-10.628, 2.144, -8.933], [-6.374, 6.38, -8.931], [-6.382, 2.141, -8.977], [-2.117, 6.322, -8.951], [-2.094, 2.206, -8.94], [-8.495, 6.372, -7.501], [-8.495, 2.124, -7.501], [-4.247, 6.372, -7.501], [-4.247, 2.124, -7.501], [0.0, 6.372, -7.501], [0.0, 2.124, -7.501], [-8.495, 8.496, -6.048], [-8.495, 4.248, -6.048], [-4.247, 8.496, -6.048], [-4.247, 4.248, -6.048], [0.0, 0.0, -6.048], [0.0, 4.248, -6.048], [-10.618, 8.496, -4.501], [-10.618, 4.248, -4.501], [-6.371, 8.496, -4.501], [-6.371, 4.248, -4.501], [-2.124, 8.496, -4.501], [-2.124, 4.248, -4.501], [-10.618, 6.372, -2.952], [-10.618, 2.124, -2.952], [-6.371, 6.372, -2.952], [-6.371, 2.124, -2.952], [-2.124, 6.372, -2.952], [-2.124, 2.124, -2.952], [-8.495, 6.372, -1.5], [-8.495, 2.124, -1.5], [-4.247, 6.372, -1.5], [-4.247, 2.124, -1.5], [0.0, 6.372, -1.5], [0.0, 2.124, -1.5], [-8.495, 8.496, -0.047], [-8.495, 4.248, -0.047], [-4.247, 8.496, -0.047], [-4.247, 4.248, -0.047], [0.0, 0.0, -0.047], [0.0, 4.248, -0.047], [-10.618, 8.496, 1.5], [-10.618, 4.248, 1.5], [-6.371, 8.496, 1.5], [-6.371, 4.248, 1.5], [-2.124, 8.496, 1.5], [-2.124, 4.248, 1.5], [-10.618, 6.372, 3.048], [-10.618, 2.124, 3.048], [-6.371, 6.372, 3.048], [-6.371, 2.124, 3.048], [-2.124, 6.372, 3.048], [-2.124, 2.124, 3.048], [-8.495, 6.372, 4.501], [-8.495, 2.124, 4.501], [-4.247, 6.372, 4.501], [-4.247, 2.124, 4.501], [0.0, 6.372, 4.501], [0.0, 2.124, 4.501], [-8.495, 8.496, 5.954], [-8.495, 4.248, 5.954], [-4.247, 8.496, 5.954], [-4.247, 4.248, 5.954], [0.0, 0.0, 5.954], [0.0, 4.248, 5.954], [-10.618, 8.496, 7.501], [-10.618, 4.248, 7.501], [-6.371, 8.496, 7.501], [-6.371, 4.248, 7.501], [-2.124, 8.496, 7.501], [-2.124, 4.248, 7.501], [-10.602, 6.385, 9.054], [-10.632, 2.121, 9.016], [-6.36, 6.378, 9.149], [-6.345, 2.113, 9.006], [-2.091, 6.37, 9.084], [-2.228, 2.126, 8.991], [-8.47, 2.027, 10.367], [-0.107, 2.029, 10.38], [-4.272, 2.248, 10.511], [-12.693, 6.541, 10.568], [-4.152, 6.241, 10.624], [-8.57, 6.452, 10.631], [-12.729, 4.207, 11.634], [-4.112, 0.056, 11.766], [-8.544, 4.162, 11.782], [-8.904, 0.173, 12.169], [-12.574, 0.215, 12.265], [-4.078, 4.14, 12.387], [-10.628, 2.933, 12.919], [-6.363, 8.107, 12.982], [-1.076, 5.332, 13.693], [-6.706, 3.852, 13.706], [-2.372, 0.913, 13.739], [-10.786, 6.67, 14.061], [-10.725, 0.765, 14.538], [-2.31, 3.465, 14.707], [-2.722, 6.911, 14.715], [-11.628, 4.328, 14.722], [-7.134, 1.317, 14.725], [-6.529, 6.351, 14.774], [-4.715, 2.338, 15.212], [-8.967, 5.286, 15.337], [-0.39, 8.122, 15.4], [-4.316, 4.993, 15.878], [-0.114, 2.202, 15.916], [-9.34, 2.678, 15.937], [-8.554, 7.877, 15.964], [-5.071, 8.294, 15.975], [-0.914, 5.541, 16.196], [-6.857, 3.835, 16.605], [-2.576, 0.958, 16.628], [-11.065, 6.718, 16.753], [-10.746, 0.828, 17.416], [-2.959, 6.861, 17.433], [-7.17, 1.214, 17.44], [-11.396, 4.048, 17.453], [-2.292, 3.59, 17.459], [-6.487, 6.45, 17.47], [-8.972, 5.261, 18.098], [-0.456, 8.108, 18.114], [-4.731, 2.416, 18.043], [-9.302, 2.674, 18.838], [-0.804, 5.506, 18.898], [-5.037, 8.339, 18.852], [-0.131, 2.197, 18.852], [-4.393, 4.992, 18.838], [-8.628, 7.843, 18.862], [-6.846, 3.823, 19.551], [-11.082, 6.671, 19.593], [-2.59, 1.006, 19.553], [-10.699, 0.776, 20.303], [-2.211, 3.589, 20.292], [-6.456, 6.431, 20.289], [-11.469, 4.076, 20.313], [-2.978, 6.9, 20.274], [-7.228, 1.237, 20.291], [-8.965, 5.262, 20.964], [-0.463, 8.1, 20.969], [-4.724, 2.414, 20.936], [-9.29, 2.648, 21.687], [-0.787, 5.485, 21.69], [-5.038, 8.301, 21.67], [-0.147, 2.205, 21.7], [-4.398, 5.017, 21.659], [-8.638, 7.863, 21.692], [-11.08, 6.675, 22.379], [-2.58, 1.006, 22.338], [-6.842, 3.834, 22.34], [-11.447, 4.073, 23.109], [-2.955, 6.906, 23.044], [-7.196, 1.248, 23.086], [-2.242, 3.604, 23.075], [-6.492, 6.414, 23.079], [-10.735, 0.776, 23.13], [-8.956, 5.287, 23.924], [-0.473, 8.105, 23.883], [-4.718, 2.379, 23.874], [-0.072, 2.148, 24.648], [-4.357, 4.967, 24.506], [-8.544, 7.895, 24.588], [-0.828, 5.541, 24.531], [-5.152, 8.273, 24.544], [-9.338, 2.727, 24.547]]}, "structure_relaxed_in_r2scan": {"lattice_angstrom": [[0.0, 8.496, 0.0], [-12.742, 0.0, 0.0], [-1.944, -2.675, 42.593]], "species": ["Nb", "Nb", "Nb", "Ge", "Ge", "Ge", "Ge", "Ge", "Ge", "Ge", "Ge", "Nb", "Nb", "Nb", "Nb", "Nb", "Nb", "Ge", "Ge", "Ge", "P", "P", "P", "P", "P", "P", "In", "In", "In", "In", "In", "In", "As", "As", "As", "As", "As", "As", "In", "In", "In", "In", "In", "In", "P", "P", "P", "P", "P", "P", "In", "In", "In", "In", "In", "In", "As", "As", "As", "As", "As", "As", "In", "In", "In", "In", "In", "In", "P", "P", "P", "P", "P", "P", "In", "In", "In", "In", "In", "In", "As", "As", "As", "As", "As", "As", "In", "In", "In", "In", "In", "In", "P", "P", "P", "P", "P", "P", "In", "In", "In", "In", "In", "In", "As", "As", "As", "As", "As", "As", "In", "In", "In", "In", "In", "In", "P", "P", "P", "P", "P", "P", "In", "In", "In", "In", "In", "In", "As", "As", "P", "As", "As", "As", "Nb", "Nb", "Nb", "Nb", "Nb", "Nb", "Ge", "Ge", "Ge", "Ge", "Ge", "Ge", "Ge", "Ge", "Ge", "Nb", "Nb", "Nb", "Ge", "Ge", "Ge", "Ge", "Ge", "Ge", "Ge", "Ge", "Ge", "Nb", "Nb", "Nb", "Nb", "Nb", "Nb", "Ge", "Ge", "Ge", "Ge", "Ge", "Ge", "Ge", "Ge", "Ge", "Nb", "Nb", "Nb", "Ge", "Ge", "Ge", "Ge", "Ge", "Ge", "Ge", "Ge", "Ge", "Nb", "Nb", "Nb", "Nb", "Nb", "Nb", "Ge", "Ge", "Ge", "Ge", "Ge", "Ge", "Ge", "Ge", "Ge"], "cartesian_positions_angstrom": [[-0.685, 3.697, -17.48], [-9.092, 0.848, -17.47], [-4.865, 6.511, -17.424], [-0.953, 1.068, -16.825], [-0.308, 6.256, -16.69], [-9.517, 6.845, -16.571], [-8.879, 3.466, -16.602], [-5.11, 3.979, -16.519], [-4.571, 0.545, -16.5], [-2.658, 5.0, -15.93], [-7.126, 8.078, -15.879], [-7.538, 5.347, -15.35], [-11.848, 8.306, -15.328], [-3.06, 2.352, -15.327], [-6.492, 2.154, -15.231], [-2.15, 7.666, -15.271], [-10.991, 5.104, -15.157], [-10.044, 1.854, -15.086], [-12.507, 2.77, -15.115], [-5.394, 6.37, -14.662], [-1.092, 1.168, -13.957], [-0.154, 6.583, -13.895], [-9.125, 6.033, -13.57], [-8.344, 1.979, -13.472], [-4.671, 2.297, -13.437], [-3.662, 6.8, -13.317], [-12.433, 4.304, -12.454], [-8.654, 8.237, -12.192], [-4.082, 4.442, -12.093], [-8.421, 4.11, -12.0], [-4.384, 0.271, -11.873], [-0.126, 8.333, -11.937], [-1.859, 4.257, -10.691], [-10.594, 4.206, -10.503], [-6.254, 4.304, -10.53], [-6.574, 8.465, -10.505], [-10.676, -0.01, -10.511], [-2.219, 0.032, -10.377], [-10.624, 6.347, -8.963], [-10.629, 2.108, -8.943], [-6.376, 6.379, -8.935], [-6.383, 2.142, -8.986], [-2.117, 6.312, -8.98], [-2.091, 2.219, -8.968], [-8.495, 6.372, -7.501], [-8.495, 2.124, -7.501], [-4.247, 6.372, -7.501], [-4.247, 2.124, -7.501], [0.0, 6.372, -7.501], [0.0, 2.124, -7.501], [-8.495, 8.496, -6.048], [-8.495, 4.248, -6.048], [-4.247, 8.496, -6.048], [-4.247, 4.248, -6.048], [0.0, 0.0, -6.048], [0.0, 4.248, -6.048], [-10.618, 8.496, -4.501], [-10.618, 4.248, -4.501], [-6.371, 8.496, -4.501], [-6.371, 4.248, -4.501], [-2.124, 8.496, -4.501], [-2.124, 4.248, -4.501], [-10.618, 6.372, -2.952], [-10.618, 2.124, -2.952], [-6.371, 6.372, -2.952], [-6.371, 2.124, -2.952], [-2.124, 6.372, -2.952], [-2.124, 2.124, -2.952], [-8.495, 6.372, -1.5], [-8.495, 2.124, -1.5], [-4.247, 6.372, -1.5], [-4.247, 2.124, -1.5], [0.0, 6.372, -1.5], [0.0, 2.124, -1.5], [-8.495, 8.496, -0.047], [-8.495, 4.248, -0.047], [-4.247, 8.496, -0.047], [-4.247, 4.248, -0.047], [0.0, 0.0, -0.047], [0.0, 4.248, -0.047], [-10.618, 8.496, 1.5], [-10.618, 4.248, 1.5], [-6.371, 8.496, 1.5], [-6.371, 4.248, 1.5], [-2.124, 8.496, 1.5], [-2.124, 4.248, 1.5], [-10.618, 6.372, 3.048], [-10.618, 2.124, 3.048], [-6.371, 6.372, 3.048], [-6.371, 2.124, 3.048], [-2.124, 6.372, 3.048], [-2.124, 2.124, 3.048], [-8.495, 6.372, 4.501], [-8.495, 2.124, 4.501], [-4.247, 6.372, 4.501], [-4.247, 2.124, 4.501], [0.0, 6.372, 4.501], [0.0, 2.124, 4.501], [-8.495, 8.496, 5.954], [-8.495, 4.248, 5.954], [-4.247, 8.496, 5.954], [-4.247, 4.248, 5.954], [0.0, 0.0, 5.954], [0.0, 4.248, 5.954], [-10.618, 8.496, 7.501], [-10.618, 4.248, 7.501], [-6.371, 8.496, 7.501], [-6.371, 4.248, 7.501], [-2.124, 8.496, 7.501], [-2.124, 4.248, 7.501], [-10.6, 6.388, 9.061], [-10.641, 2.12, 9.022], [-6.346, 6.378, 9.152], [-6.322, 2.11, 9.011], [-2.085, 6.366, 9.092], [-2.22, 2.127, 9.017], [-8.463, 2.045, 10.351], [-0.095, 2.038, 10.42], [-4.272, 2.252, 10.54], [-12.691, 6.556, 10.582], [-4.15, 6.222, 10.636], [-8.556, 6.48, 10.622], [-12.606, 4.231, 11.655], [-4.12, 0.037, 11.77], [-8.493, 4.183, 11.758], [-8.874, 0.206, 12.187], [-12.538, 0.21, 12.302], [-4.087, 4.146, 12.437], [-10.553, 2.947, 12.953], [-6.358, 8.094, 13.022], [-1.093, 5.305, 13.706], [-6.726, 3.795, 13.754], [-2.411, 0.93, 13.741], [-10.713, 6.628, 14.047], [-10.696, 0.707, 14.561], [-2.322, 3.465, 14.706], [-2.762, 6.943, 14.736], [-11.606, 4.303, 14.733], [-7.177, 1.314, 14.741], [-6.544, 6.289, 14.788], [-4.722, 2.344, 15.32], [-8.981, 5.287, 15.376], [-0.4, 8.131, 15.388], [-4.308, 4.983, 15.879], [-0.136, 2.182, 15.895], [-9.349, 2.702, 15.955], [-8.574, 7.858, 15.982], [-5.1, 8.295, 15.976], [-0.861, 5.617, 16.182], [-6.792, 3.854, 16.631], [-2.576, 0.945, 16.618], [-11.047, 6.721, 16.769], [-10.765, 0.835, 17.401], [-2.997, 6.875, 17.422], [-7.195, 1.232, 17.433], [-11.433, 4.054, 17.458], [-2.282, 3.603, 17.44], [-6.509, 6.467, 17.478], [-8.966, 5.262, 18.146], [-0.474, 8.1, 18.143], [-4.711, 2.404, 18.068], [-9.296, 2.661, 18.845], [-0.79, 5.505, 18.918], [-5.057, 8.331, 18.854], [-0.141, 2.186, 18.856], [-4.397, 4.989, 18.846], [-8.645, 7.851, 18.884], [-6.84, 3.832, 19.562], [-11.073, 6.672, 19.586], [-2.604, 1.008, 19.56], [-10.717, 0.769, 20.3], [-2.226, 3.594, 20.285], [-6.466, 6.429, 20.305], [-11.454, 4.078, 20.315], [-2.966, 6.908, 20.271], [-7.207, 1.246, 20.299], [-8.944, 5.278, 20.975], [-0.472, 8.094, 20.948], [-4.719, 2.42, 20.939], [-9.306, 2.649, 21.685], [-0.796, 5.473, 21.687], [-5.045, 8.31, 21.677], [-0.156, 2.21, 21.701], [-4.401, 5.017, 21.676], [-8.633, 7.878, 21.708], [-11.072, 6.665, 22.366], [-2.588, 1.017, 22.331], [-6.842, 3.836, 22.357], [-11.449, 4.066, 23.13], [-2.943, 6.919, 23.056], [-7.182, 1.256, 23.132], [-2.249, 3.599, 23.09], [-6.49, 6.415, 23.117], [-10.747, 0.753, 23.159], [-8.958, 5.274, 23.889], [-0.481, 8.089, 23.818], [-4.704, 2.42, 23.876], [-0.082, 2.174, 24.642], [-4.346, 5.001, 24.536], [-8.546, 7.89, 24.603], [-0.824, 5.541, 24.538], [-5.13, 8.301, 24.544], [-9.343, 2.702, 24.55]]}}], "notes_on_the_results": {"notes": ["in cells 2 and 3 the two interfaces together are rich in the semiconductor's anions, as the search could choose among a face's endings and add atoms; a real contact with fewer to draw on could have another barrier", "at electron barriers under 0.10 eV the Fermi level is inside r²SCAN's own conduction band, whose electrons may hold the barrier up", "the search could add or remove atoms at the chemical potentials given, as if from a reservoir, and the interface energy includes what that gained; had the two crystals been their only source, with pure elements left over or the alloy's proportions shifted, the same cells would give 1.31 J/m², or less if those elements reacted in turn", "along (001) this ordered alloy is a stack of pure planes, and the search tried only three of each face's four endings, so which parent compound's layer meets the contact, and a surplus of up to a plane, may come from that limit or from only a slight preference"]}, "run_times": ["structure search with the learned potential PET-MAD, 3 runs (189 to 243 atoms): 1,253 to 1,350 s each on 16 vCPUs (AMD EPYC, Intel Xeon).", "r²SCAN relaxation in our DFT code, 3 runs (189 to 243 atoms): 223 to 811 s each on 60 vCPUs (AMD EPYC, Intel Xeon).", "r²SCAN single point in our DFT code (243 atoms): 884 s on 60 vCPUs (AMD EPYC).", "r²SCAN single point in our DFT code, 2 runs (189 to 203 atoms): 122 to 138 s each on 60 vCPUs (AMD EPYC)."]}